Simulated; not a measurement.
{"formula": "Ba2SrTe3", "space_group": "Immm", "property": "refractive index and optical absorption", "method": {"name": "r²SCAN+rVV10 by independent particles, moved to HSE06's gap, without excitons, local fields, phonons or spin–orbit coupling", "program": "dft", "known_error": "In our tests on 54 crystals with direct gaps over 1.2 eV, it missed the refractive index measured below the gap by 3% on average, while Abbe numbers were about a quarter too high, and absorption near the edge was often only half the measured."}, "notes": ["If p, d or f levels of Te form a band edge, spin–orbit coupling mixes them, which can brighten a weak or forbidden transition, though not one that parity forbids.", "The onsets share the error of HSE06's gap. In our tests on 150 semiconductors to which it gave 1 to 4 eV, HSE06 missed the measured gap by 0.3 eV on average, and was up to about 1 eV too narrow in ionic ones.", "Coordinates of k are in the reciprocal axes of the conventional cell.", "The remaining notes are on the crystal's structure and ground state.", "The gap in r²SCAN+rVV10 is typically 20 to 30% too narrow, by our tests.", "With spin–orbit coupling a gap in r²SCAN+rVV10 is usually too narrow, so it needn't be nearer the real one than the gap without."], "caution": "Some of these results are doubtful; see the notes after them.", "values": {"refractive_index_at_long_wavelengths": 2.33, "electronic_permittivity": 5.42, "refractive_index_at_589_nm": 2.53, "refractive_index_at_589_nm_by_polarisation": {"along a": 2.52, "along b": 2.52, "along c": 2.53}, "birefringence_at_long_wavelengths": 0.003, "birefringence_at_589_nm": 0.007, "abbe_number": null, "onset_of_direct_absorption_at_1_per_μm_eV": 2.78, "onset_above_band_gap_eV": 0.46, "onset_of_direct_absorption_at_10_per_μm_eV": 2.99, "direct_absorption_at_589_nm_per_μm": 0, "efficiency_of_an_ideal_solar_cell_0.5_μm_thick_by_direct_absorption_percent": 6.0}, "structure": {"cell": {"a": 4.873, "b": 6.917, "c": 14.644}, "sites": [["Ba", "4i", 0, 0, 0.3322], ["Sr", "2a", 0, 0, 0], ["Te", "2d", 0.5, 0, 0.5], ["Te", "4j", 0.5, 0, 0.1593]], "relaxed_in": "r²SCAN+rVV10", "starting_structure": "a calculated one from the Alexandria database"}, "ground_state": {"method": "r²SCAN+rVV10", "program": "dft", "energy_above_hull_meV_per_atom": 11, "magnetic_order": "none"}, "notes_on_the_results": {"notes": ["Every transition is moved up by 0.40 eV, which makes the least direct gap 2.75 eV, as in HSE06. The band gap in HSE06 is 2.33 eV, and without phonons nothing is absorbed between the two.", "The transition across r²SCAN+rVV10's least direct gap, at a point near k = (0, 0, 0.83), is forbidden or nearly so: its Kane energy 2|p|²/m is under 0.01 eV. The first transition at that point whose mean Kane energy is 1 eV or more lies 0.19 eV higher.", "The polarisations' onsets lie close together: their spread, from where one reaches 1 per μm to where all do, is 0.03 eV.", "Up to 10 eV, the mean ε₂, smoothed by 0.1 eV, has peaks of 8.6 at 6.1 eV and 1.8 at 9.5 eV.", "The mean index rises by 0.2131 from 656 to 486 nm, for an Abbe number of 7.2, which doesn't count, since the crystal absorbs at or near those wavelengths.", "Sunlight (AM1.5G) offers 8.6 mA/cm² above the band gap of 2.33 eV, of which a film 500 nm thick on a mirror, with no reflection at its front, absorbs 3.3 by direct transitions. With only the radiative loss of a perfect absorber with that gap, a film's efficiency would be 6.0%. With so indirect a gap a real film also absorbs with a phonon's help, as silicon does, and could be far more efficient.", "Spin–orbit coupling, which is left out, narrows the least direct gap by 0.18 eV, and may move the onsets by as much. A solar cell's efficiency could be far from this one."]}, "run_times": {"this_property": ["HSE06 single point with band energies, 2 runs (6 atoms, 48 k-points): 12 s (bands at 1 k-point) and 15 s (bands at 4 k-points) on 16 vCPUs (AMD EPYC).", "r²SCAN+rVV10 single point with independent-particle optics (6 atoms, 64 k-points, 32-point k-mesh for the optics, 96 bands, k·p interpolation between the k-points): 60 s on 4 vCPUs (AMD EPYC).", "r²SCAN+rVV10 single point with independent-particle optics (6 atoms, 64 k-points, 1 k-point for the optics, 29 empty bands): 24 s on 4 vCPUs (AMD EPYC).", "Together these used 13 vCPU-minutes."]}}